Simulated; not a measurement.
{"formula": "ScCu2", "space_group": "I4/mmm", "property": "phonon-limited electrical resistivity", "method": {"name": "Harmonic phonons and their coupling to the electrons by linear response in r²SCAN, without spin–orbit coupling, and then the Boltzmann equation, whose result our own script scales to the converged plasma energy", "program": "dft", "known_error": "In our tests it gave 0.35 to 1.6 times the measured resistivities of 37 compounds, and typically 0.85 times."}, "notes": ["The mesh of phonons stands for a supercell 12 Å wide. The electrons' smearing of 0.4 eV, with which the phonons were calculated, can hide a weak charge-density wave. For the sums over the Fermi surface, the phonons and their coupling were interpolated onto a much denser mesh.", "The resistivity that is given without an axis is the inverse of the conductivity's mean over directions, the mean free path is a mean too, and the plasma energy a root mean square.", "In our tests on 20 superconductors, λ in r²SCAN was typically 1.5 times the value inferred from experiment."], "caution": "Some of these results are doubtful; see the notes after them.", "values": {"resistivity_300K_microohm_cm": 13, "resistivity_by_axis_300K_microohm_cm": {"a": 12, "c": 15}, "resistivity_rise_300K_percent_per_K": 0.36, "resistivity_77K_microohm_cm": 2.1, "resistivity_of_8nm_wire_along_best_of_three_axes_300K_microohm_cm": 24, "current_weighted_mean_free_path_300K_nm": 12, "drude_lifetime_300K_fs": 17, "electronic_thermal_conductivity_by_wiedemann_franz_300K_W_per_m_K": 58, "plasma_energy_eV": 4.7, "plasma_energy_by_axis_eV": {"a": 5.0, "c": 4.2}, "root_mean_square_fermi_speed_1e6_m_per_s": 0.58, "states_of_both_spins_at_fermi_level_per_eV_per_atom": 0.37, "electron_phonon_coupling_lambda": 0.23, "transport_electron_phonon_coupling": 0.25, "phonon_energy_below_which_half_of_the_transport_coupling_lies_meV": 15, "phonon_energy_below_which_half_of_the_resistivity_at_77K_lies_meV": 13}, "structure": {"cell": {"a": 3.269, "c": 8.327}, "sites": [["Sc", "2a", 0, 0, 0], ["Cu", "4e", 0, 0, 0.3253]], "relaxed_in": "r²SCAN", "starting_structure": "a calculated one from the Materials Project"}, "ground_state": {"method": "r²SCAN", "program": "dft", "energy_above_hull_meV_per_atom": 0, "magnetic_order": "none"}, "notes_on_the_results": {"notes": ["In μΩ cm, the resistivity is 1207 times the transport coupling, λ_tr, over the square of the plasma energy in eV, times 0.96 for how fully 300 K excites the phonons, and times 0.96 for the rest: the current favours the states that scatter least, and the bands change within kT of the Fermi level. The rise with temperature and the value at 77 K are by Ziman's formula, which at 77 K lay 10 to 80% above the full Boltzmann equation in our tests.", "The wire is a square one along a, the best of three directions at right angles, whose walls scatter every electron diffusely. Wires in other directions may differ: in our two tests on cubic metals, they gave up to 7% more in NiAl, and about twice as much in ReO₃.", "The mean free path isn't scaled to the converged plasma energy, and its convergence with the mesh for the Fermi surface wasn't checked. With an eighth of the points on the mesh for the Fermi surface, the resistivity comes out within 1%, and the wire's differs by 1%. The full mesh's density of states is within 3% of the converged one. The phonons' own mesh wasn't refined. At q = (0.5, 0, 0.5) in the reciprocal axes of the cell that is given, where a distortion would double the primitive cell, the phonons are merely interpolated, so an instability there could be missed.", "The remaining notes are on the crystal's structure and ground state.", "Learned potentials relaxed some other structures of this formula and put them higher, and DFT didn't calculate them, so one may still be lower."]}, "run_times": {"this_property": ["r²SCAN single point (3 atoms, 200 k-points): 4 s on 4 vCPUs (AMD EPYC).", "r²SCAN relaxation (3 atoms, 864 k-points, 4 steps): 7 s on 4 vCPUs (AMD EPYC).", "r²SCAN relaxation (3 atoms, 4,800 k-points, 4 steps): 8 s on 16 vCPUs (AMD EPYC).", "r²SCAN DFPT electron–phonon coupling with its ground state, Boltzmann resistivity and Eliashberg equations (3 atoms, 864 k-points, 32-point q-mesh, 16,384-point fine k- and q-mesh): 18 min on 16 vCPUs (AMD EPYC).", "Together these used 4.9 vCPU-hours."]}}